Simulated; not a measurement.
{"formula": "Ba5Ca3", "space_group": "P4/mmm", "property": "magnetic moments under pressure", "method": {"name": "r²SCAN, from cells of slightly less and more volume with the shape and atoms relaxed, at 0 K", "program": "dft", "known_error": "In our tests of r²SCAN on three strongly magnetic metals, the net moment's fall with pressure was within 12% of the measured one in two of them, but three times too small in YFe₂, and in 29 crystals whose d ln m/d ln V was 1 or more, another meta-GGA found no magnetic order in half, and typically differed by a factor of two in the rest."}, "caution": "Some of these results are doubtful; see the notes after them.", "structure": {"cell": {"a": 4.813, "c": 20.034}, "sites": [["Ba", "1a", 0, 0, 0], ["Ba", "2g", 0, 0, 0.2367], ["Ba", "2h", 0.5, 0.5, 0.3815], ["Ca", "1b", 0, 0, 0.5], ["Ca", "2h", 0.5, 0.5, 0.1186]], "relaxed_in": "r²SCAN", "starting_structure": "a calculated one from the Alexandria database"}, "values": {"log_moment_slope_with_log_volume": null, "hydrostatic_bulk_modulus_GPa": 10.7}, "ground_state": {"method": "r²SCAN", "program": "dft", "energy_above_hull_meV_per_atom": 13, "magnetic_order": "ferromagnetic", "kind_of_order_is_decided_in_this_method": false}, "notes_on_the_results": {"notes": ["With 2% less and more volume (steps of 0.02 in ln V), and the shape and atoms relaxed, in the same magnetic order, the pressure changes by +0.22 and −0.21 GPa, which is a bulk modulus of 10.7 GPa. Each 1% of volume changes a by 0.33% and c by 0.34%.", "The integral of the spin density's size, which is 0.51 μB per atom, changes by +0.06% when squeezed and by −0.10% when stretched, but some spins turn over, so no slope is given.", "Its elastic constants didn't settle whether the structure is mechanically stable, and these results are for it with its symmetry kept.", "The remaining notes are on the crystal's structure and ground state.", "The magnetic order is undecided, since no order with opposed spins was tried. DFT often gives a metal weak moments that the real one lacks, so this one's may not be real."]}, "run_times": {"this_property": ["r²SCAN relaxation in a fixed cell, 5 runs (8 atoms, 200 k-points, spin-polarised): from 23 s (1 step) to 74 s (3 steps) on 16 vCPUs, summing to 3.4 min."]}}